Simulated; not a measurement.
{"material": "Si₀.₈₇₅Sn₀.₁₂₅/Ge₀.₉₆₈₇₅Sn₀.₀₃₁₂₅ on Ge(001)", "family": "junctions of silicon, germanium and tin", "design": {"substrate": "Ge", "face": "001", "first": "Si0.875Sn0.125", "second": "Ge0.96875Sn0.03125"}, "junction": "Si₀.₈₇₅Sn₀.₁₂₅/Ge₀.₉₆₈₇₅Sn₀.₀₃₁₂₅ on Ge(001)", "substrate": "Ge", "face": "001", "method": "VASP 6.6.1, with our DFT code for larger cells. Each layer is strained to the substrate's lattice and relaxed in r²SCAN+rVV10. Its band edges are HSE06's, plus the shift that spin–orbit coupling gives the valence edge in r²SCAN. A superlattice of the two, relaxed in r²SCAN, lines them up. An alloy's conduction edge is the centre of its lowest unfolded valley. An alloy's valence edge comes from the centre of its cell's three top levels, split again by the standard three-band formula, with its parents' calculated splitting under this strain and the cell's own strength of spin–orbit coupling. For both layers, our DFT code then relaxed the small cell and several random ones of 256 atoms in r²SCAN+rVV10, under the same strain, and calculated their levels in HSE06. The random cells' mean edges take the place of the small cell's. They are lined up with that cell by the mean potential at their atoms. The two programs' energies are matched at the small cell's highest filled and lowest empty levels, and our DFT code's unfolded weights are scaled to match VASP's in the small cell. The superlattice, the spin–orbit shift and the structures that are shown are the small cell's. In each random cell, the top levels that the strain leaves within 0.1 eV of the highest are averaged and split again, and a valley's centre leaves out levels over 1 eV above its median.", "check_against_measurements": {"summary": "Against 19 measured junctions on (001), the barrier for holes missed by 0.10 eV on average, which passed narrowly. Most were measured by only one laboratory each, 17 have pure silicon as one side, and only three differ in tin, by up to 10%. The four barriers for electrons all join silicon to alloys with at most 35% germanium, so those in germanium-rich or tin alloys are unchecked, as are junctions of germanium with its tin alloys, the (110) face and the gaps.", "properties": {"barrier for holes": {"bar": "met", "least_change_taken_as_resolved": "0.2 eV"}, "barrier for electrons": {"bar": "missed, with only four measured junctions against the six needed, though those were 0.05 eV off on average", "least_change_taken_as_resolved": "0.2 eV"}}}, "limits": "The atoms are at rest and the interfaces abrupt. Each layer is taken as coherent and uniform, whether or not it could be grown so. This method's gaps are mostly too small, by up to about 0.3 eV in cubic III–V compounds, 0.5 in cubic II–VI ones and 0.9 in ZnO, so it can close a narrow gap that is really open. The random cells' standard errors are only from the scatter between them, and their edges aren't known to have converged with their size. A widely spread valley's centre is only a rough stand-in for a band edge, since real states lie below it. It depends a little on how the two programs' energies are matched, and on how far up its levels are counted. Alloys of very unlike anions can have partly localised states above their valence edge. The check against measurements was made without the larger cells, so it doesn't test that step.", "definition": "A barrier is the step in energy that a carrier meets in passing from the first layer into the second, as the mean of the superlattice's two interfaces. For electrons it is the second layer's conduction edge less the first's, and for holes the first layer's valence edge less the second's.", "barriers_eV": {"HSE06": {"electrons": 0.443, "holes": -0.45}, "HSE06 with spin–orbit coupling": {"electrons": 0.443, "holes": -0.524}}, "alignment_as_calculated": "of type II, with electrons in the first layer and holes in the second, whose edges lie 0.21 eV apart", "first_layer": {"material": "Si0.875Sn0.125", "cell": "one special quasirandom structure of 32 atoms, and 4 random cells of 256 for its edges", "unstrained_a_by_Vegards_law_A": 5.569, "mean_strain_in_plane_percent": 1.45, "strain_along_growth_axis_percent": -1.25, "mean_tensile_stress_in_plane_GPa": 2.4, "mean_bond_lengths_A": {"Si–Si": 2.387, "Si–Sn": 2.549, "Sn–Sn": 2.704}, "band_gap_eV": {"HSE06": 0.76, "HSE06 with spin–orbit coupling": 0.733}, "standard_errors_of_the_random_cells_mean_eV": {"valence_edge": 0.008, "conduction_edge": 0.003, "gap": 0.007}, "HSE06_valleys_above_conduction_edge_eV": {"Δ": [0.23, 0.23, 0.0], "X": [0.34, 0.34, 0.15], "L": [0.81, 0.81, 0.81, 0.81], "Γ": [1.9]}, "splitting_of_top_two_valence_bands_from_its_parents_under_this_strain_eV": 0.15, "small_cells_own_highest_level_above_the_valence_edge_eV": 0.033, "structure_before_relaxing": {"cell_A": [[7.99, 0.0, 0.0], [0.0, 7.99, 0.0], [0.0, 0.0, 10.988]], "symbols": ["Si", "Si", "Si", "Si", "Si", "Si", "Si", "Si", "Si", "Si", "Si", "Si", "Si", "Si", "Si", "Si", "Si", "Si", "Si", "Sn", "Si", "Sn", "Si", "Sn", "Si", "Si", "Si", "Si", "Si", "Si", "Sn", "Si"], "positions_A": [[0.0, 0.0, 0.687], [1.998, 0.0, 2.06], [1.998, 1.998, 3.434], [0.0, 1.998, 4.807], [0.0, 0.0, 6.181], [1.998, 0.0, 7.554], [1.998, 1.998, 8.928], [0.0, 1.998, 10.301], [0.0, 3.995, 0.687], [1.998, 3.995, 2.06], [1.998, 5.993, 3.434], [0.0, 5.993, 4.807], [0.0, 3.995, 6.181], [1.998, 3.995, 7.554], [1.998, 5.993, 8.928], [0.0, 5.993, 10.301], [3.995, 0.0, 0.687], [5.993, 0.0, 2.06], [5.993, 1.998, 3.434], [3.995, 1.998, 4.807], [3.995, 0.0, 6.181], [5.993, 0.0, 7.554], [5.993, 1.998, 8.928], [3.995, 1.998, 10.301], [3.995, 3.995, 0.687], [5.993, 3.995, 2.06], [5.993, 5.993, 3.434], [3.995, 5.993, 4.807], [3.995, 3.995, 6.181], [5.993, 3.995, 7.554], [5.993, 5.993, 8.928], [3.995, 5.993, 10.301]]}, "structure_after_relaxing": {"cell_A": [[7.99, 0.0, 0.0], [0.0, 7.99, 0.0], [0.0, 0.0, 10.999]], "symbols": ["Si", "Si", "Si", "Si", "Si", "Si", "Si", "Si", "Si", "Si", "Si", "Si", "Si", "Si", "Si", "Si", "Si", "Si", "Si", "Sn", "Si", "Sn", "Si", "Sn", "Si", "Si", "Si", "Si", "Si", "Si", "Sn", "Si"], "positions_A": [[0.022, -0.0, 0.688], [1.962, -0.016, 2.089], [1.883, 2.011, 3.317], [0.04, 2.011, 4.75], [0.131, -0.009, 6.032], [1.947, -0.039, 7.556], [1.886, 1.997, 8.835], [0.029, 2.025, 10.323], [0.043, 4.007, 0.712], [1.963, 4.008, 2.09], [1.976, 5.968, 3.437], [0.022, 5.975, 4.778], [0.025, 4.002, 6.128], [1.963, 4.027, 7.563], [1.967, 5.988, 8.972], [0.131, 5.984, 10.435], [3.975, -0.088, 0.812], [6.03, -0.037, 2.063], [6.11, 1.994, 3.343], [3.962, 2.007, 4.761], [3.849, -0.114, 6.164], [6.025, 0.069, 7.463], [6.119, 2.125, 8.925], [3.981, 2.018, 10.327], [3.96, 4.089, 0.838], [6.032, 4.03, 2.067], [6.016, 5.992, 3.465], [3.972, 5.964, 4.793], [3.98, 4.085, 6.258], [6.036, 3.941, 7.464], [5.998, 5.89, 9.078], [3.849, 5.981, 10.45]]}}, "second_layer": {"material": "Ge0.96875Sn0.03125", "cell": "one special quasirandom structure of 32 atoms, and 4 random cells of 256 for its edges", "unstrained_a_by_Vegards_law_A": 5.678, "mean_strain_in_plane_percent": -0.49, "strain_along_growth_axis_percent": 0.44, "mean_tensile_stress_in_plane_GPa": -0.8, "mean_bond_lengths_A": {"Ge–Ge": 2.447, "Ge–Sn": 2.568}, "band_gap_eV": {"HSE06": 0.754, "HSE06 with spin–orbit coupling": 0.652}, "standard_errors_of_the_random_cells_mean_eV": {"valence_edge": 0.001, "conduction_edge": 0.002, "gap": 0.002}, "HSE06_valleys_above_conduction_edge_eV": {"L": [0.0, 0.0, 0.0, 0.0], "Γ": [0.05], "Δ": [0.22, 0.22, 0.32], "X": [0.41, 0.41, 0.5]}, "splitting_of_top_two_valence_bands_from_its_parents_under_this_strain_eV": 0.046, "small_cells_own_highest_level_above_the_valence_edge_eV": 0.015, "structure_before_relaxing": {"cell_A": [[7.99, 0.0, 0.0], [0.0, 7.99, 0.0], [0.0, 0.0, 11.409]], "symbols": ["Ge", "Ge", "Ge", "Ge", "Ge", "Ge", "Ge", "Ge", "Ge", "Ge", "Ge", "Ge", "Ge", "Ge", "Ge", "Ge", "Ge", "Ge", "Ge", "Ge", "Ge", "Ge", "Ge", "Ge", "Ge", "Ge", "Ge", "Ge", "Ge", "Sn", "Ge", "Ge"], "positions_A": [[0.0, 0.0, 0.713], [1.998, 0.0, 2.139], [1.998, 1.998, 3.565], [0.0, 1.998, 4.991], [0.0, 0.0, 6.418], [1.998, 0.0, 7.844], [1.998, 1.998, 9.27], [0.0, 1.998, 10.696], [0.0, 3.995, 0.713], [1.998, 3.995, 2.139], [1.998, 5.993, 3.565], [0.0, 5.993, 4.991], [0.0, 3.995, 6.418], [1.998, 3.995, 7.844], [1.998, 5.993, 9.27], [0.0, 5.993, 10.696], [3.995, 0.0, 0.713], [5.993, 0.0, 2.139], [5.993, 1.998, 3.565], [3.995, 1.998, 4.991], [3.995, 0.0, 6.418], [5.993, 0.0, 7.844], [5.993, 1.998, 9.27], [3.995, 1.998, 10.696], [3.995, 3.995, 0.713], [5.993, 3.995, 2.139], [5.993, 5.993, 3.565], [3.995, 5.993, 4.991], [3.995, 3.995, 6.418], [5.993, 3.995, 7.844], [5.993, 5.993, 9.27], [3.995, 5.993, 10.696]]}, "structure_after_relaxing": {"cell_A": [[7.99, 0.0, 0.0], [0.0, 7.99, 0.0], [0.0, 0.0, 11.406]], "symbols": ["Ge", "Ge", "Ge", "Ge", "Ge", "Ge", "Ge", "Ge", "Ge", "Ge", "Ge", "Ge", "Ge", "Ge", "Ge", "Ge", "Ge", "Ge", "Ge", "Ge", "Ge", "Ge", "Ge", "Ge", "Ge", "Ge", "Ge", "Ge", "Ge", "Sn", "Ge", "Ge"], "positions_A": [[0.017, 0.0, 0.736], [1.998, -0.0, 2.139], [1.998, 1.981, 3.542], [0.016, 1.981, 4.967], [0.001, 0.0, 6.42], [1.998, 0.0, 7.842], [1.998, 1.997, 9.264], [0.016, 1.981, 10.717], [0.0, 3.995, 0.714], [1.998, 3.995, 2.138], [1.998, 6.009, 3.542], [0.016, 6.009, 4.967], [0.085, 3.995, 6.338], [1.998, 3.995, 7.833], [1.998, 5.993, 9.264], [0.016, 6.009, 10.717], [3.978, -0.0, 0.735], [5.993, 0.0, 2.139], [5.993, 1.997, 3.564], [3.979, 1.981, 4.967], [3.995, 0.0, 6.42], [5.993, -0.0, 7.851], [5.993, 1.913, 9.345], [3.979, 1.981, 10.717], [3.995, 3.995, 0.714], [5.993, 3.995, 2.139], [5.993, 5.993, 3.564], [3.979, 6.009, 4.967], [3.911, 3.995, 6.338], [5.993, 3.995, 7.842], [5.993, 6.077, 9.345], [3.979, 6.009, 10.717]]}}, "superlattice_before_relaxing": {"cell_A": [[7.99, 0.0, 0.0], [0.0, 7.99, 0.0], [0.0, 0.0, 33.608]], "symbols": ["Si", "Si", "Si", "Si", "Si", "Si", "Si", "Si", "Si", "Si", "Si", "Si", "Si", "Si", "Si", "Si", "Si", "Si", "Si", "Sn", "Si", "Sn", "Si", "Sn", "Si", "Si", "Si", "Si", "Si", "Si", "Sn", "Si", "Si", "Si", "Si", "Si", "Si", "Si", "Si", "Si", "Si", "Si", "Si", "Sn", "Si", "Si", "Si", "Si", "Ge", "Ge", "Ge", "Ge", "Ge", "Ge", "Ge", "Ge", "Ge", "Ge", "Ge", "Ge", "Ge", "Ge", "Ge", "Ge", "Ge", "Ge", "Ge", "Ge", "Ge", "Ge", "Ge", "Ge", "Ge", "Ge", "Ge", "Ge", "Ge", "Sn", "Ge", "Ge", "Ge", "Ge", "Ge", "Ge", "Ge", "Ge", "Ge", "Ge", "Ge", "Ge", "Ge", "Ge", "Ge", "Ge", "Ge", "Ge"], "positions_A": [[0.022, 7.99, 0.688], [1.962, 7.974, 2.089], [1.883, 2.011, 3.317], [0.04, 2.011, 4.75], [0.131, 7.981, 6.032], [1.947, 7.951, 7.556], [1.886, 1.997, 8.835], [0.029, 2.025, 10.323], [0.043, 4.007, 0.712], [1.963, 4.008, 2.09], [1.976, 5.968, 3.437], [0.022, 5.975, 4.778], [0.025, 4.002, 6.128], [1.963, 4.027, 7.563], [1.967, 5.988, 8.972], [0.131, 5.984, 10.435], [3.975, 7.902, 0.812], [6.03, 7.953, 2.063], [6.11, 1.994, 3.343], [3.962, 2.007, 4.761], [3.849, 7.876, 6.164], [6.025, 0.069, 7.463], [6.119, 2.125, 8.925], [3.981, 2.018, 10.327], [3.96, 4.089, 0.838], [6.032, 4.03, 2.067], [6.016, 5.992, 3.465], [3.972, 5.964, 4.793], [3.98, 4.085, 6.258], [6.036, 3.941, 7.464], [5.998, 5.89, 9.078], [3.849, 5.981, 10.45], [0.022, 7.99, 11.687], [1.962, 7.974, 13.087], [1.883, 2.011, 14.315], [0.04, 2.011, 15.749], [0.043, 4.007, 11.711], [1.963, 4.008, 13.088], [1.976, 5.968, 14.436], [0.022, 5.975, 15.777], [3.975, 7.902, 11.811], [6.03, 7.953, 13.062], [6.11, 1.994, 14.342], [3.962, 2.007, 15.76], [3.96, 4.089, 11.837], [6.032, 4.03, 13.066], [6.016, 5.992, 14.463], [3.972, 5.964, 15.792], [0.017, 0.0, 17.233], [1.998, 0.0, 18.637], [1.998, 1.981, 20.04], [0.016, 1.981, 21.465], [0.001, 0.0, 22.917], [1.998, 0.0, 24.34], [1.998, 1.997, 25.762], [0.016, 1.981, 27.214], [0.0, 3.995, 17.212], [1.998, 3.995, 18.636], [1.998, 6.009, 20.04], [0.016, 6.009, 21.465], [0.085, 3.995, 22.836], [1.998, 3.995, 24.331], [1.998, 5.993, 25.762], [0.016, 6.009, 27.214], [3.978, 0.0, 17.233], [5.993, 0.0, 18.637], [5.993, 1.997, 20.062], [3.979, 1.981, 21.465], [3.995, 0.0, 22.917], [5.993, 7.99, 24.349], [5.993, 1.913, 25.843], [3.979, 1.981, 27.214], [3.995, 3.995, 17.212], [5.993, 3.995, 18.637], [5.993, 5.993, 20.062], [3.979, 6.009, 21.465], [3.911, 3.995, 22.836], [5.993, 3.995, 24.34], [5.993, 6.077, 25.843], [3.979, 6.009, 27.214], [0.017, 0.0, 28.64], [1.998, 0.0, 30.043], [1.998, 1.981, 31.446], [0.016, 1.981, 32.872], [0.0, 3.995, 28.618], [1.998, 3.995, 30.043], [1.998, 6.009, 31.446], [0.016, 6.009, 32.872], [3.978, 0.0, 28.64], [5.993, 0.0, 30.043], [5.993, 1.997, 31.468], [3.979, 1.981, 32.872], [3.995, 3.995, 28.618], [5.993, 3.995, 30.043], [5.993, 5.993, 31.468], [3.979, 6.009, 32.872]]}, "superlattice_after_relaxing": {"cell_A": [[7.99, 0.0, 0.0], [0.0, 7.99, 0.0], [0.0, 0.0, 33.608]], "symbols": ["Si", "Si", "Si", "Si", "Si", "Si", "Si", "Si", "Si", "Si", "Si", "Si", "Si", "Si", "Si", "Si", "Si", "Si", "Si", "Sn", "Si", "Sn", "Si", "Sn", "Si", "Si", "Si", "Si", "Si", "Si", "Sn", "Si", "Si", "Si", "Si", "Si", "Si", "Si", "Si", "Si", "Si", "Si", "Si", "Sn", "Si", "Si", "Si", "Si", "Ge", "Ge", "Ge", "Ge", "Ge", "Ge", "Ge", "Ge", "Ge", "Ge", "Ge", "Ge", "Ge", "Ge", "Ge", "Ge", "Ge", "Ge", "Ge", "Ge", "Ge", "Ge", "Ge", "Ge", "Ge", "Ge", "Ge", "Ge", "Ge", "Sn", "Ge", "Ge", "Ge", "Ge", "Ge", "Ge", "Ge", "Ge", "Ge", "Ge", "Ge", "Ge", "Ge", "Ge", "Ge", "Ge", "Ge", "Ge"], "positions_A": [[-0.006, 7.946, 0.701], [1.982, 7.954, 2.025], [1.88, 2.018, 3.232], [0.061, 2.012, 4.715], [0.143, 7.972, 5.988], [1.947, 7.949, 7.528], [1.884, 1.998, 8.805], [0.036, 2.031, 10.3], [-0.02, 4.026, 0.688], [1.981, 4.018, 1.974], [2.007, 5.954, 3.376], [0.031, 5.968, 4.713], [0.034, 4.005, 6.09], [1.963, 4.03, 7.537], [1.968, 5.989, 8.947], [0.141, 5.985, 10.419], [4.007, 7.984, 0.74], [6.016, 7.965, 2.061], [6.116, 1.989, 3.347], [3.943, 2.009, 4.721], [3.844, 7.879, 6.134], [6.03, 0.069, 7.429], [6.122, 2.128, 8.901], [3.975, 2.024, 10.306], [4.019, 3.99, 0.729], [6.016, 4.006, 2.064], [5.989, 5.986, 3.436], [3.969, 5.958, 4.777], [3.977, 4.079, 6.234], [6.04, 3.941, 7.435], [5.998, 5.89, 9.062], [3.839, 5.98, 10.436], [0.027, 7.998, 11.663], [1.955, 7.991, 13.084], [1.882, 1.992, 14.381], [-0.028, 2.001, 15.748], [0.058, 4.008, 11.703], [1.956, 4.006, 13.135], [1.965, 6.008, 14.458], [-0.013, 5.999, 15.786], [3.966, 7.907, 11.792], [6.031, 7.957, 13.023], [6.104, 2.005, 14.284], [4.02, 2.002, 15.771], [3.939, 4.091, 11.834], [6.032, 4.039, 13.023], [6.024, 5.995, 14.419], [4.005, 5.998, 15.751], [-0.027, 0.008, 17.14], [1.974, -0.019, 18.569], [2.001, 1.973, 19.99], [0.022, 1.978, 21.445], [0.002, 0.015, 22.941], [2.001, 0.005, 24.362], [2.001, 1.997, 25.793], [0.023, 1.977, 27.257], [-0.013, 3.997, 17.149], [1.974, 4.02, 18.616], [1.961, 6.023, 20.037], [0.022, 6.013, 21.514], [0.089, 3.979, 22.853], [2.002, 3.989, 24.35], [1.998, 5.992, 25.787], [0.022, 6.009, 27.257], [4.019, -0.121, 17.237], [6.014, -0.024, 18.645], [5.987, 2.001, 20.041], [3.972, 1.979, 21.45], [3.992, 0.001, 22.922], [5.988, 7.996, 24.372], [5.99, 1.911, 25.883], [3.973, 1.977, 27.256], [4.003, 4.125, 17.245], [6.013, 4.025, 18.639], [6.025, 5.994, 20.095], [3.97, 6.014, 21.451], [3.906, 3.996, 22.834], [5.988, 3.99, 24.36], [5.993, 6.079, 25.876], [3.974, 6.009, 27.257], [0.032, -0.002, 28.702], [2.003, -0.001, 30.149], [1.999, 2.003, 31.556], [-0.011, 1.992, 32.975], [0.005, 3.992, 28.667], [2.004, 3.986, 30.101], [2.012, 5.977, 31.536], [-0.016, 5.987, 32.907], [3.964, 0.002, 28.696], [5.989, 0.001, 30.081], [5.996, 1.988, 31.521], [4.01, 1.992, 32.971], [3.993, 3.988, 28.66], [5.989, 3.985, 30.087], [5.98, 5.992, 31.493], [4.014, 5.987, 32.967]]}, "run_times": ["r²SCAN+rVV10 relaxation of the 32-atom cell in our DFT code, 2 runs (32 atoms): 12 to 17 s each on 16 vCPUs (AMD EPYC, Intel Xeon).", "HSE06 levels of the 32-atom cell in our DFT code, 2 runs (32 atoms): 17 to 36 s each on 16 vCPUs (AMD EPYC, Intel Xeon).", "r²SCAN+rVV10 relaxation of a random cell of 256 atoms in our DFT code, 8 runs (256 atoms): 85 to 852 s each on 32 vCPUs (AMD EPYC, Intel Xeon).", "HSE06 levels of a random cell of 256 atoms in our DFT code, 3 runs (256 atoms): 14 to 17 s each on one H200.", "HSE06 levels of a random cell of 256 atoms in our DFT code, 5 runs (256 atoms): 18 to 32 s each on one H100."]}